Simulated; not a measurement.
{"formula": "CrO2", "space_group": "Pnma", "property": "surface energy and work function", "of": {"face": "(1 0 1)", "termination": "O, with O at 0.73 Å and CrO at 1.04 Å beneath it as cut"}, "method": {"name": "r²SCAN on a slab", "program": "dft", "known_error": "In our r²SCAN tests on four faces of Fe and Ni, work functions were 0.25 to 1.0 eV too low, and Fe's mean surface energy matched measurement; other magnets' are untested."}, "notes": ["The slab was started in the crystal's magnetic order, and no other was tried at the face.", "The surface stress is rough: in our test on one face of a metal, it went from 0.8 to 1.9 N/m with the mesh and the thickness.", "The moments are sizes, for each element's outermost atoms, however deep those lie. Each is within a sphere whose radius is about 0.4 of its atom's shortest bond, so a change in that bond at the face changes the value by that alone.", "The cut breaks 6.7 Cr–O (1.85 Å) bonds per nm², for the two new faces together.", "The slab's atoms weren't shaken in DFT, so any distortion that orders the orbitals at the face may have been missed. In our tests with a U on six faces whose ions have a choice of orbitals, shaking lowered two surface energies, by 12 and 23%.", "The slab is bare and stoichiometric. A learned potential (PET-OMat) chose its cut and starting positions, from which r²SCAN relaxed it. A reconstruction may have been missed, and no other thickness was tried.", "The remaining notes are on the crystal's structure and ground state.", "Without a U, r²SCAN can turn an insulating oxide or halide with moments into a metal.", "r²SCAN can give a metal moments that are too large, or that the real one lacks, and can choose the wrong order."], "caution": "Some of these results are doubtful; see the notes after them.", "values": {"surface_energy_J_per_m2": 0.78, "work_function_eV": 6.41, "tensile_surface_stress_averaged_over_directions_N_per_m": 0.4, "outer_atoms_move_out_from_slab_middle_A": {"O": -0.03}, "moment_within_spheres_of_topmost_atoms_μB": {"Cr": 1.92}, "their_moment_within_spheres_in_the_crystal_μB": {"Cr": 1.8}}, "structure": {"cell": {"a": 9.156, "b": 2.909, "c": 4.654}, "sites": [["Cr", "4c", 0.1386, 0.25, -0.022], ["O", "4c", 0.2767, 0.25, 0.6875], ["O", "4c", 0.4636, 0.25, 0.3017]], "relaxed_in": "r²SCAN", "starting_structure": "a calculated one from the Materials Project", "slab": {"atoms": 36, "thickness_A": 12.4, "surface_cell": {"a": 2.91, "b": 10.27, "gamma": 90.0}}}, "ground_state": {"method": "r²SCAN", "program": "dft", "energy_above_hull_meV_per_atom": 71, "magnetic_order": "ferromagnetic"}, "notes_on_the_results": {"notes": ["In r²SCAN+U (U = 1 eV on Cr) the crystal is a metal. Here it's relaxed and cut without the U, which our slabs keep only for closed shells, or for magnets with a clear gap. The slab's d or f electrons may still have settled in other orbitals than the crystal's, which isn't checked directly.", "The remaining notes are on the crystal's structure and ground state.", "The crystal lies 71 meV per atom above another structure of this formula, a measured one (COD 9007540) in space group P4_2/mnm."]}, "run_times": {"this_property": ["The learned potential PET-OMat, first guess at the structure, which DFT may not use (12 atoms): 7 s on 4 vCPUs (AMD EPYC).", "The learned potential PET-OMat, screening and relaxations of candidate slabs, 3 runs (at most 96 atoms): from 38 s (1 face) to 6.6 min (13 faces) on 16 vCPUs (AMD EPYC), summing to 8.6 min.", "r²SCAN relaxation in a fixed cell (36 atoms, 52 k-points, spin-polarised, cell with vacuum, 6 steps): 5 s on one H100 GPU.", "r²SCAN relaxation in a fixed cell (36 atoms, 52 k-points, spin-polarised, cell with vacuum, 8 steps): 3.4 min on 16 vCPUs (AMD EPYC).", "r²SCAN single point, 4 runs (spin-polarised): from 18 s (12 atoms, 1,596 k-points) to 2.9 min (36 atoms, 114 k-points, cell with vacuum) on 16 vCPUs, summing to 5.3 min.", "r²SCAN relaxation in a fixed cell (24 atoms, 104 k-points, spin-polarised, cell with vacuum, 6 steps): 43 s on 16 vCPUs (AMD EPYC).", "r²SCAN single point, 2 runs (spin-polarised): 26 s (12 atoms, 1,824 k-points) and 43 s (24 atoms, 228 k-points, cell with vacuum) on 16 vCPUs (AMD EPYC).", "Together these used 5.1 vCPU-hours and 5 s of an H100.", "These runs were for 3 cuts of its faces together."]}}